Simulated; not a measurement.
{"film": "amorphous In–Al–Zn oxide (In:Al:Zn = 3:1:2)", "defect": "a proton", "series": "Protons in whole cells of amorphous oxides, from film to film", "method": "Plane-wave PAW DFT in our DFT code, at the one k-point (¼, ¼, ¼) and at the film's own fixed lattice. r²SCAN found the structures, with the middle of a smooth cutoff at 330 eV in the searches and then at 540 eV. HSE06, DD-PBE0 and HISS are single points at those structures, at 510 eV. DD-PBE0 has 1/ε∞ = 0.274 of exact exchange, by the film's calculated ε∞, and HISS is a double range-separated hybrid. An even number of electrons was relaxed without spin, and then tested for a lower magnetic state in r²SCAN, but not in the hybrids. \"HSE06, relaxed\" has each structure converged again in HSE06. The search alone was at the k-point (½, ½, ½). A site is named by the metals about its O in the perfect film. The proton was relaxed from three starts on every O, and from more on the lower ones, with no anneal of the film. The hydride was relaxed in holes throughout the cell, and again about the lowest. A minimum or a hop wasn't kept if its atoms that move over 0.5 Å are 20 or more, and form a chain across the cell, and so join their own images. A glass can relax for good when it's disturbed. So at low or limiting minima the defect was undone and the film relaxed, and any gain of over 0.05 eV was added back there, and at each minimum that is nearer to that film than to the first. That test can miss a gain, so a low site may still owe some of its depth to one. It can also find a gain that a form hadn't taken, which puts that form too high. At −1, H was also searched throughout the cell as a hydroxyl beside two electrons that metals trap, mostly by drawing two metals together as the O between them made way, or by making room for a lone pair on any Sn, Sb or Ge. That search was at (¼, ¼, ¼), and passed over any form whose undoing left the glass itself lower. Each such form has its own correction for images. It had no hops, so how fast it arises is unknown. Hops between those minima were then tried in rounds, the likeliest to carry the flow first, by nudged elastic bands or from guessed saddles, and each saddle was converged and relaxed down both sides. It gets the lesser of their gains, and lies no lower than either. A converged elastic band also joins its own ends, at its top, and a low one that failed to was run longer, with twice the images. A band can step over a narrow saddle or a gain, or pass through a minimum or a hop that spans the cell, and so may join its ends too low. The search paired only minima whose O lie within 3.5 Å in the perfect film, and tried at most two hops between two O. But the film can shift two O together, so a last stage also allowed pairs whose O lie further apart, and any hop that was guessed to be low. It tried those that were likely to lower the way across, in up to six rounds. The long-range barrier is the top of the lowest way that was found from a site to its own periodic image, over the cell's lowest site, without the zero-point energy. The diffusivity D is that of one defect in equilibrium on the whole periodic network, as the mean of three axes. The search aims at the lowest way in any direction, so D is often that of one channel, which repeats from cell to cell. Rates are from harmonic transition-state theory with quantum modes and no thermal expansion, times Skodje and Truhlar's tunnelling factor for a parabolic barrier. A prefactor is one saddle's rate divided by exp(−barrier/kT), so it includes the zero-point energy, which the barrier leaves out. Every method's rate has r²SCAN's prefactor, in which any other mode within 15 cm⁻¹ of zero counts as 15. The modes are the whole cell's, at the search's settings. A site's share of the time includes its vibrations' free energy, and a rate from the lowest site counts only for that site's share. Only the sites and saddles that matter most were converged at 540 eV, and have their own hybrids and modes. The rest keep the search's energies, moved as those moved on average, though a hybrid can reorder them by a few tenths of an eV. A step's free energy is never taken as lower than that of either end. Where unconverged minima more than halved D in that way, the weightiest were converged too. A missed hop would make D too low, and a missed deeper site too high. A real film also has rarer and deeper sites than one cell, and other defects that trap, so fewer defects should move more slowly there. A formation energy has the Fermi level at the same method's conduction edge, with the atoms at rest, counts O from ½O₂ and H from ½H₂, and has Kumagai and Oba's correction for a charge's images, as the mean over the cell's converged structures at that charge. The level is the Fermi level at which the lowest forms that were found at the two charges tie, wherever they lie in the cell. It's counted from that edge, so one in the gap is negative. D at the edge is for the Fermi level at the conduction edge, if the proton freely becomes the cell's lowest hydride or, where that was searched, its lowest hydroxyl beside two trapped electrons, which are assumed not to move. It counts H's own three modes in each. A hydride can in fact hop, which may raise it by several decades where the (+1/−1) level is in the gap, while a lower form at −1 would lower it. A metal counts as bonded to O and to H within 2.65 and 2.45 Å for In, 2.35 and 2.2 Å for Al and 2.5 and 2.25 Å for Zn. A bond to O is broken or made if it passes that by 0.15 Å on both sides.", "film's_making": "The film is modelled by 6 cubic and periodic cells of 154 atoms, with no surface and no hydrogen of their own. They're fully oxidised (In at +3, Al at +3, Zn at +2), so no cation dopes them, and they have no carriers. A learned potential cooled each from a melt, at 30 K/ps from 1,900 to 700 K, at no pressure. Its cations began mixed at random, and cells so small can't show whether they would separate. r²SCAN relaxed the cells to zero pressure, though a cube keeps a shear stress, mostly of 1 to 2 GPa, and aged them: it put a vacancy (neutral, and +2) or a proton at each O, or a hydride beside each metal atom, relaxed, undid that and relaxed again, and kept forms that were over 0.04 eV lower with no O–O or metal–metal bond. A wider search can still find lower ones. A sputtered or ALD film isn't made so, and its structure may differ.", "known_errors": "The following tests are of the same methods in amorphous In–Ga–Zn oxides, and not in this film. In six cells of different compositions, r²SCAN's search went on with more starts at every O and about 70% more hops, but within its limits on which minima it pairs. That moved the barrier by at most 0.04 eV (3%), and D at 300 °C by at most 0.4 of a decade. An anneal by a learned potential, of 32 ps at up to 900 K, then led to a deeper site in two, by 0.12 and 0.18 eV (9 and 15% of the barrier, and about a decade in D), or in all six, by up to 0.5, if changes that span the cell count. In 14 cells the lowest site and the two weightiest saddles were converged again in a cell eight times as large, in r²SCAN at the lower cutoff and with no new search. The heights of 27 saddles moved by 0.12 eV (root mean square; 9% of the mean barrier), and by up to 0.3, while 1 didn't converge. None of those cells was of lowered density. Some of a site's depth in a hybrid may be a gain of the film's that r²SCAN lacks. The remaining tests were of single hops in such films. At the full cutoff and with opposite finite differences, 12 hops' r²SCAN prefactors moved by 0.08 of a decade (root mean square; 20%), but the harmonic approximation itself wasn't tested. At the same structures, 31 r²SCAN barriers differed in VASP by 0.05 eV (root mean square; 6%). Against the RPA at the same structures, 36 barriers of defects with H were on average 12% lower in r²SCAN, and 7 to 8% in HSE06 and DD-PBE0, while HISS's scattered by 12%. For 24 of bare vacancies, the root mean square difference was 5% in HSE06 and DD-PBE0, 10% in r²SCAN and 14% in HISS.", "lab_check": "Nothing that this method gives for defects in this film has been checked against measurements. Against six measured amorphous oxides with Sn or Mg, HSE06's gaps were on average 31% too narrow, and HISS's and DD-PBE0's 12 and 15% off (root mean squares). What follows is of the same method in oxides of In, Ga and Zn alone. For H⁺ in crystalline In₂O₃, HSE06's diffusivity at 450 °C was 6 times the measured one, within our bar of 30 times, but its activation energy was 44% (0.21 eV) too high, which misses our bar of 25%. In amorphous InGaZnO₄, HSE06's diffusivity (a geometric mean of eight cells) was off from four measured ones by a factor of 12 (from the logarithms' root mean square), within the bar of 30, being about 12 times too low at 100 °C and 19 times too high at 400. Its activation energy was 54% (0.44 eV) over the slope through those four, which misses the bar of 25%, and the other methods' were 46 to 68% over. The search was widened after the first comparison, in which HSE06 had a factor of 14 and 61%. The four are from one study, by way of a later paper's figure, of films rich in H whose ratio we took to be 1:1:1, and don't lie on one line: deuterium's slope up to 200 °C is 0.89 eV, and H's from 300 °C is 1.29. In crystalline ZnO, where we set no bar as measured slopes disagree, HSE06's diffusivity at 300 °C was about 85 times two measured ones, which traps may lower. Models of films' anneals and transistors' drift that were built on like calculations have missed their tests against measurements.", "cell": {"name": "cell 5", "atoms": "In33 Al11 Zn22 O88", "side_Å": 12.61, "film's_density_g/cm³": 5.88, "defects_per_cm³": "5e+20"}, "search": "399 relaxations and 363 tried hops (3 of them in the last stage) gave 276 minima and 281 saddles that were kept. Of those, 3 sites and 18 tops were converged at 540 eV and kept, which in r²SCAN at 300 °C have 100% of the defect's time and 57% of the resistance. The main ones are given.", "lowest_sites": [{"site": "O 105 (In2Zn)", "hydrogen": [{"nearest_O_Å": 0.987, "next_O_Å": 1.79, "between_those_O_Å": 2.74, "nearest_O's_metals": "In at 2.10 Å (6 O), In at 2.25 Å (5 O)", "Bader_charge_e": 0.6}], "film's_change": {"furthest_move": "Zn by 0.98 Å", "move_over_0.5_Å": "1 Zn and 1 O", "bonds_broken": "2 Zn–O", "bonds_made": "1 In–O and 2 Zn–O"}, "over_the_lowest_eV": {"r²SCAN": 0.0, "HSE06": 0.05, "DD-PBE0": 0.07, "HISS": 0.18, "HSE06, relaxed": 0.06}, "share_of_the_defect's_time_in_r²SCAN": {"100 °C": "98%", "400 °C": "95%"}}, {"site": "O 105 (In2Zn)", "hydrogen": [{"nearest_O_Å": 0.993, "next_O_Å": 1.77, "between_those_O_Å": 2.72, "nearest_O's_metals": "In at 2.14 Å (6 O), Zn at 2.22 Å (4 O), In at 2.33 Å (5 O)", "Bader_charge_e": 0.6}], "film's_change": {"furthest_move": "Zn by 0.33 Å"}, "over_the_lowest_eV": {"r²SCAN": 0.03, "HSE06": 0.0, "DD-PBE0": 0.0, "HISS": 0.0, "HSE06, relaxed": 0.0}, "share_of_the_defect's_time_in_r²SCAN": {"100 °C": "2%", "400 °C": "4%"}}], "lowest_way_across_in_r²SCAN": {"steps": 9, "sites": "O 115 (In3Zn), O 89 (In3), O 71 (In2Al), O 83 (In3), O 138 (In3), O 128 (In3), O 115 (In3Zn)"}, "limiting_steps": [{"step": "the proton moves to another O", "top": "a saddle", "sites": ["In3", "In3Zn"], "H_moves_Å": 1.19, "film's_change": {"furthest_move": "O by 0.38 Å", "bonds_broken": "1 Zn–O"}, "hydrogen": [{"nearest_O_Å": 1.134, "next_O_Å": 1.32, "between_those_O_Å": 2.43, "nearest_O's_metals": "Zn at 2.04 Å (5 O), In at 2.13 Å (5 O), In at 2.28 Å (6 O)", "Bader_charge_e": 0.6}], "atoms_within_3.5_Å_of_the_moving_H_xyz": "H 0.00 0.00 0.00; O 0.09 -0.19 -1.11; O -0.34 0.54 1.16; In -0.52 1.98 -0.74; In -0.99 -1.25 1.93; O 1.40 2.15 0.09; In 2.18 -0.42 -1.38; O -2.37 -1.09 0.23; Zn -1.45 -1.39 -1.71; O 2.87 -0.94 0.52; In 0.79 1.97 2.24; O -2.63 1.66 -1.33", "imaginary_wavenumber_cm⁻¹": 416, "over_the_lowest_site_eV": {"r²SCAN": 1.28, "HSE06": 1.27, "DD-PBE0": 1.29, "HISS": 1.34, "HSE06, relaxed": 1.3}, "prefactor_from_r²SCAN's_lowest_site_THz": {"100 °C": 11.0, "200 °C": 7.1, "300 °C": 5.2, "400 °C": 4.2}, "share_of_the_network's_resistance_in_r²SCAN": {"100 °C": "23%", "400 °C": "14%"}, "sets_the_barrier_in": ["r²SCAN", "HSE06", "DD-PBE0", "HISS", "HSE06, relaxed"]}, {"step": "the proton moves to another O", "top": "a saddle", "sites": ["In3", "In3"], "H_moves_Å": 1.46, "film's_change": {"furthest_move": "O by 0.71 Å", "move_over_0.5_Å": "2 O", "bonds_broken": "1 Zn–O", "bonds_made": "1 In–O and 1 Zn–O"}, "hydrogen": [{"nearest_O_Å": 1.177, "next_O_Å": 1.27, "between_those_O_Å": 2.38, "nearest_O's_metals": "In at 2.13 Å (5 O), In at 2.15 Å (5 O), In at 2.27 Å (5 O)", "Bader_charge_e": 0.61}], "atoms_within_3.5_Å_of_the_moving_H_xyz": "H 0.00 0.00 0.00; O 0.40 0.04 1.10; O -0.89 -0.29 -0.86; In -1.87 0.03 1.10; In 1.33 -1.90 0.98; In 0.77 2.09 1.55; In -0.07 -2.01 -1.97; O -0.13 -2.92 -0.01; O 1.05 2.77 -0.47; O -1.52 2.11 1.53; O 1.99 -1.85 -1.32; O 2.99 0.68 -0.29; Al 2.28 1.90 -1.37; In -2.74 -0.08 -1.94", "imaginary_wavenumber_cm⁻¹": 870, "over_the_lowest_site_eV": {"r²SCAN": 1.16, "HSE06": 1.2, "DD-PBE0": 1.22, "HISS": 1.31, "HSE06, relaxed": 1.2}, "prefactor_from_r²SCAN's_lowest_site_THz": {"100 °C": 59.0, "200 °C": 34.0, "300 °C": 23.0, "400 °C": 18.0}, "share_of_the_network's_resistance_in_r²SCAN": {"100 °C": "7%", "400 °C": "11%"}}, {"step": "the proton moves to another O", "top": "a saddle", "sites": ["In3", "In3Zn"], "H_moves_Å": 1.75, "film's_change": {"furthest_move": "Zn by 0.90 Å", "move_over_0.5_Å": "1 Zn", "bonds_broken": "1 Zn–O", "bonds_made": "1 In–O and 1 Zn–O"}, "hydrogen": [{"nearest_O_Å": 1.235, "next_O_Å": 1.26, "between_those_O_Å": 2.49, "nearest_O's_metals": "Zn at 2.05 Å (4 O), In at 2.12 Å (5 O), In at 2.58 Å (6 O), In at 2.59 Å (6 O)", "Bader_charge_e": 0.6}], "atoms_within_3.5_Å_of_the_moving_H_xyz": "H 0.00 0.00 0.00; O -0.32 1.12 -0.40; O 0.42 -1.15 0.28; Zn -2.23 0.52 -0.84; In 1.68 1.80 -0.36; In 0.68 -1.65 -1.89; O 2.47 -0.63 -1.22; In 2.55 -1.12 0.87; In -1.03 -2.68 0.72; O -2.57 -1.37 -0.56; O 2.49 1.01 1.37; O -0.20 -0.20 -3.03; In -1.34 0.73 2.71; O -2.83 0.84 1.11; O -1.60 -1.41 2.34; In -0.18 1.94 -2.85; O -0.69 2.62 2.20", "imaginary_wavenumber_cm⁻¹": 1105, "over_the_lowest_site_eV": {"r²SCAN": 1.25, "HSE06": 1.24, "DD-PBE0": 1.26, "HISS": 1.33, "HSE06, relaxed": 1.21}, "prefactor_from_r²SCAN's_lowest_site_THz": {"100 °C": 150.0, "200 °C": 60.0, "300 °C": 35.0, "400 °C": 24.0}, "share_of_the_network's_resistance_in_r²SCAN": {"100 °C": "5%", "400 °C": "8%"}}], "long-range_barrier_eV": {"r²SCAN": 1.28, "HSE06": 1.27, "DD-PBE0": 1.29, "HISS": 1.34, "HSE06, relaxed": 1.3}, "its_range_across_methods": {"eV": 0.06, "percent_of_their_mean": 5}, "that_barrier_plus_the_lowest_site's_formation_energy_eV": {"r²SCAN": 0.08, "HSE06": 0.27, "DD-PBE0": 0.68, "HISS": 0.69, "HSE06, relaxed": 0.36}, "level_(+1/−1)_between_the_lowest_forms,_with_H⁻_alone_at_−1,_from_the_conduction_edge_eV": {"r²SCAN": 1.09, "HSE06": 0.94, "DD-PBE0": 0.54, "HISS": 0.55, "HSE06, relaxed": 0.88}, "that_level_with_the_lower_of_H⁻_and_a_hydroxyl_beside_two_trapped_electrons_eV": {"r²SCAN": 0.83, "HSE06": 0.62, "DD-PBE0": 0.23, "HISS": 0.3, "HSE06, relaxed": 0.55}, "methods_agree_on_that_one's_sign": true, "note_on_it": "In r²SCAN it rests on a shallow trap, whose electrons the band may take in a larger cell.", "diffusivity": {"100 °C": {"log10_of_D_in_cm²/s": {"r²SCAN": -18.1, "HSE06": -17.5, "DD-PBE0": -17.5, "HISS": -17.9, "HSE06, relaxed": -17.6}, "range_in_decades": 0.6, "log10_of_D_at_the_edge": "the same", "proton's_over_deuteron's_in_r²SCAN": 3.0}, "200 °C": {"log10_of_D_in_cm²/s": {"r²SCAN": -14.6, "HSE06": -14.2, "DD-PBE0": -14.2, "HISS": -14.4, "HSE06, relaxed": -14.3}, "range_in_decades": 0.5, "log10_of_D_at_the_edge": "the same", "proton's_over_deuteron's_in_r²SCAN": 2.3}, "300 °C": {"log10_of_D_in_cm²/s": {"r²SCAN": -12.4, "HSE06": -12.1, "DD-PBE0": -12.1, "HISS": -12.1, "HSE06, relaxed": -12.1}, "range_in_decades": 0.4, "log10_of_D_at_the_edge": "the same", "proton's_over_deuteron's_in_r²SCAN": 1.9}, "400 °C": {"log10_of_D_in_cm²/s": {"r²SCAN": -10.9, "HSE06": -10.6, "DD-PBE0": -10.5, "HISS": -10.6, "HSE06, relaxed": -10.6}, "range_in_decades": 0.3, "log10_of_D_at_the_edge": "the same", "proton's_over_deuteron's_in_r²SCAN": 1.7}}, "Arrhenius_fit_of_D": {"activation_energy_eV": {"r²SCAN": 1.2, "HSE06": 1.15, "DD-PBE0": 1.16, "HISS": 1.23, "HSE06, relaxed": 1.17}, "log10_of_D0_in_cm²/s": {"r²SCAN": -1.9, "HSE06": -2.0, "DD-PBE0": -1.9, "HISS": -1.4, "HSE06, relaxed": -1.8}}, "notes": ["The defect was undone at 52 minima of charge +1, and the film gained under 0.05 eV at each."], "run_times": ["rough r²SCAN relaxations of a search, in our DFT code, 58 runs (154 atoms): 30 to 473 s each on 4 vCPUs (AMD EPYC, Intel Xeon).", "rough r²SCAN searches for saddles, from guesses or nudged elastic bands, with their descents, in our DFT code, 362 runs (155 atoms): 98 to 2,955 s each on 4 vCPUs (AMD EPYC, Intel Xeon).", "r²SCAN relaxation and single point, in our DFT code, 3 runs (155 atoms): 213 to 402 s each on 8 vCPUs (Intel Xeon).", "single points in HSE06, DD-PBE0, HISS, with the search for lower states, in our DFT code, 5 runs (155 atoms): 812 to 1,278 s each on 16 vCPUs (AMD EPYC, Intel Xeon).", "HSE06 relaxation and single point, in our DFT code, 3 runs (155 atoms): 497 to 1,138 s each on 16 vCPUs (AMD EPYC, Intel Xeon).", "the whole cell's rough r²SCAN force constants, by finite differences, in our DFT code, 21 runs (155 atoms): 109 to 149 s each on one H100.", "single points in HSE06, DD-PBE0, HISS, with the search for lower states, in our DFT code, 16 runs (155 atoms): 39 to 81 s each on one H100.", "r²SCAN saddle search and single point, in our DFT code, 18 runs (155 atoms): 183 to 492 s each on 8 vCPUs (AMD EPYC, AMD EPYC 9755, Intel Xeon).", "HSE06 saddle search and single point, in our DFT code, 3 runs (155 atoms): 493 to 1,418 s each on 16 vCPUs (AMD EPYC, Intel Xeon).", "HSE06 saddle search and single point, in our DFT code, 15 runs (155 atoms): 30 to 47 s each on one H100.", "the molecule H₂ in each method, in our DFT code (2 atoms): 158 s on 8 vCPUs (AMD EPYC)."]}